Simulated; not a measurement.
{"formula": "CrNiB", "space_group": "C2/m", "property": "magnetic ground state among collinear orders", "method": {"name": "r²SCAN", "program": "dft", "known_error": "On metals of V to Ni other than oxides and halides in our tests, it told rightly whether a magnet has a net moment or is an antiferromagnet in 82 of 96, made strong magnets' net moments 14% too large on average, and gave moments to 13 of 22 that have no magnetic order. Its competing phases and elements may have used any of our builds. Put on one zero, their energies agreed within 0.13 meV per atom in nine of ten, but about one magnetic run in fifty ended in another state."}, "notes": ["The moments are spins alone, and a site's is that within a sphere whose radius is about 0.4 of its atom's shortest bond.", "r²SCAN puts the magnetic metals Cr, Fe and Co too low in energy beside many of their compounds, so one that has been made can seem unstable, most of all where that element is among its competing phases.", "Plain r²SCAN's moments in the antiferromagnetic metals that we tested were about right where the measured ones are large, but 1 to 2 μB too high where those are about 2 μB or less. Plain r²SCAN also gives moments, small or large, to many metals that have no magnetic order."], "caution": "Some of these results are doubtful; see the notes after them.", "values": {"magnetic_order": "antiferromagnetic", "kind_of_order_is_decided_in_this_method": true, "net_moment_μB_per_formula_unit": 0.0, "site_moments_μB": {"Cr": [1.91, -1.91], "Ni": [0.11, -0.11]}, "list_of_orders": [{"order": "the ground state's order (spins opposed in all of the Cr–Cr pairs at 2.66 Å, all at 2.79 Å and all at 3.33 Å)", "energy_meV_per_magnetic_atom": -196}, {"order": "spins opposed in all of the Cr–Cr pairs at 2.66 Å, all at 2.79 Å and none at 3.33 Å", "energy_meV_per_magnetic_atom": -163}, {"order": "spins opposed in all of the Cr–Cr pairs at 2.66 Å, none at 2.79 Å and none at 3.33 Å", "energy_meV_per_magnetic_atom": -91}, {"order": "spins opposed in half of the Cr–Cr pairs at 2.66 Å, all at 2.79 Å and none at 3.33 Å", "energy_meV_per_magnetic_atom": -84}, {"order": "parallel spins (0.2 μB on Cr)", "energy_meV_per_magnetic_atom": 0}]}, "structure": {"cell": {"a": 8.071, "b": 2.996, "c": 5.728, "beta": 126.15}, "sites": [["Cr", "4i", 0.0822, 0, 0.3437], ["Ni", "4i", 0.3163, 0, 0.9053], ["B", "4i", 0.3741, 0, 0.3366]], "relaxed_in": "r²SCAN", "starting_structure": "a calculated one from the Alexandria database"}, "ground_state": {"method": "r²SCAN", "program": "dft", "energy_above_hull_meV_per_atom": 31}, "notes_on_the_results": {"notes": ["By their coarse meshes of k-points, the list's energies can be several meV off.", "Spins are opposed in all of the Cr–Cr pairs at 2.66 Å and in all at 2.79 Å. The spins form alternating (001) layers, 1.4 to 3.2 Å apart.", "This is the lowest state found from 26 collinear starts. The list's distances and energies, per Cr, are from rougher runs with fewer k-points, on one structure close to the final one. With the two compared states relaxed and with the full k-points, this state lies 127 meV per Cr below the state without moments. The list leaves out further states, from −24 up."]}}